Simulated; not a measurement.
{"formula": "Tl2PtBr2Cl2", "space_group": "Pmm2", "property": "refractive index and optical absorption", "method": {"name": "r²SCAN+rVV10 by independent particles, moved to HSE06's gap, without excitons, local fields, phonons or spin–orbit coupling", "program": "dft", "known_error": "In our tests on 54 crystals with direct gaps over 1.2 eV, it missed the refractive index measured below the gap by 3% on average, while Abbe numbers were about a quarter too high, and absorption near the edge was often only half the measured."}, "notes": ["If p, d or f levels of Tl and Pt form a band edge, spin–orbit coupling mixes them, which can brighten a weak or forbidden transition, though not one that parity forbids, and can shrink the spread between polarisations.", "The onsets share the error of HSE06's gap. We have no test on such crystals, and in our tests on nine compounds of Pd, Pt or Ir without moments, none an oxide, fluoride or chloride, HSE06 missed the measured gap by 0.3 eV on average, either way.", "In our tests on five halides of Tl or Pb, HSE06's gap with the coupling was 0.4 to 1.0 eV narrower than the measured one.", "Coordinates of k are in the reciprocal axes of the conventional cell.", "The remaining notes are on the crystal's structure and ground state.", "In our tests on compounds of Rh, Ir, Pd, Pt or Au with oxygen or a halogen, the gap in r²SCAN+rVV10 was typically 30 to 50% narrower than HSE06's, which may itself be too wide."], "caution": "Some of these results are doubtful; see the notes after them.", "structure": {"cell": {"a": 4.231, "b": 7.213, "c": 7.185}, "sites": [["Tl", "1a", 0, 0, 0], ["Tl", "1b", 0, 0.5, 0.4681], ["Pt", "1c", 0.5, 0, 0.4846], ["Br", "2h", 0.5, 0.2395, 0.7234], ["Cl", "2h", 0.5, 0.2274, 0.2558]], "relaxed_in": "r²SCAN+rVV10", "starting_structure": "a calculated one from the Open Quantum Materials Database"}, "values": {"refractive_index_at_long_wavelengths": 2.06, "electronic_permittivity": 4.25, "refractive_index_at_589_nm": 2.13, "refractive_index_at_589_nm_by_polarisation": {"along a": 2.04, "along b": 2.17, "along c": 2.17}, "birefringence_at_long_wavelengths": 0.119, "birefringence_at_589_nm": 0.131, "abbe_number": null, "onset_of_direct_absorption_at_1_per_μm_eV": 4.27, "onset_above_band_gap_eV": 2.15, "onset_of_direct_absorption_at_10_per_μm_eV": 4.76, "direct_absorption_at_589_nm_per_μm": 0, "efficiency_of_an_ideal_solar_cell_0.5_μm_thick_by_direct_absorption_percent": 0.9}, "ground_state": {"method": "r²SCAN+rVV10", "program": "dft", "energy_above_hull_meV_per_atom": 48, "magnetic_order": "none"}, "notes_on_the_results": {"notes": ["Every transition is moved up by 1.03 eV, which makes the least direct gap 2.88 eV, as in HSE06. The band gap in HSE06 is 2.12 eV, and without phonons nothing is absorbed between the two.", "The transition across r²SCAN+rVV10's least direct gap, at a point near k = (0.14, 0.5, 0.5), is forbidden or nearly so: its Kane energy 2|p|²/m is under 0.01 eV. The first transition at that point whose mean Kane energy is 1 eV or more lies 2.90 eV higher.", "Direct absorption that is under 1 per μm, but can still matter in a thick piece, begins at the least direct gap of 2.88 eV.", "Some polarisation reaches 1 per μm at 3.40 eV, but from 3.52 to 4.18 eV none does, and only at 4.56 eV do they all. By axis, it is first reached at 4.56 eV along a, 3.40 eV along b and 4.25 eV along c. In between, the strongest absorption falls back to 0.67 per μm, at 3.86 eV.", "Up to 10 eV, the mean ε₂, smoothed by 0.1 eV, has a peak of 8.2 at 6.4 eV.", "The mean index rises by 0.0529 from 656 to 486 nm, for an Abbe number of 21.4, which doesn't count, since with phonons the crystal would absorb some of that light across its indirect gap.", "Sunlight (AM1.5G) offers 12.1 mA/cm² above the band gap of 2.12 eV, of which a film 500 nm thick on a mirror, with no reflection at its front, absorbs 0.6 by direct transitions. With only the radiative loss of a perfect absorber with that gap, a film's efficiency would be 0.9%. With so indirect a gap a real film also absorbs with a phonon's help, as silicon does, and could be far more efficient.", "Spin–orbit coupling, which is left out, narrows the least direct gap by 0.18 eV, and may move the onsets by as much.", "A weaker band lies below the main absorption, and the onset at 1 per μm may be either's."]}, "run_times": {"this_property": ["HSE06 single point with band energies (7 atoms, 64 k-points, bands at 1 k-point): 7 s on 16 vCPUs (AMD EPYC).", "r²SCAN+rVV10 single point with independent-particle optics (7 atoms, 72 k-points, 36-point k-mesh for the optics, 80 bands, k·p interpolation between the k-points): 76 s on 4 vCPUs (Intel Xeon).", "r²SCAN+rVV10 single point with independent-particle optics (7 atoms, 72 k-points, 1 k-point for the optics, 20 empty bands): 18 s on 4 vCPUs (Intel Xeon).", "Together these used 8.1 vCPU-minutes."]}}